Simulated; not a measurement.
{"formula": "MgPd5Bi", "space_group": "P4/mmm", "property": "orbital make-up of the electronic states", "method": {"name": "r²SCAN, with Löwdin's projections of the states", "program": "our DFT code", "known_error": "In our tests on 61 crystals, our DFT code and VASP agreed within 0.05 eV on a centre and 1 point on a share nine times in ten, but another choice of orbitals often changes a share by 10 to 60% of itself, and typically moves a centre by 0.1 eV, or by 0.3 for an early metal's d and 0.7 for a metal's p."}, "notes": ["Our DFT code projects the states on free atoms' orbitals, made orthogonal by Löwdin's method, and our own script averages over energy, so counts and shares are approximate.", "A shell's centre is the mean energy of the middle 80% of its filled states, over all its element's atoms, and its marks are the means around their 10% and 90% points. Its count includes its share of the bonds, so a formally empty shell has one too.", "Energies are from the Fermi level, and states are counted down to −12 eV, or −17 for Bi 6s and Bi 6p. A shell may have gaps between its marks, so its centre is a mean and needn't be a level. Weight in a distant band can pull a mark far out, and the centre too.", "Densities of states are of both spins, and are converged to about 5%, except beside narrow peaks and in dips. Those at the Fermi level are averaged over about 0.1 eV, so beside a steep edge they take in its tail.", "The rest of the states lies in shells that aren't named, such as most elements' outer s, or in no orbital, as between the atoms. Most metals' empty p shells aren't projected on, so their neighbours' counts and shares take in part of that weight.", "These states are calculated without spin–orbit coupling, which would split Bi 6p."], "values": {"filled_shells": {"Pd 4d": {"electrons_per_atom": 9.4, "centre_eV": -2.54, "lower_mark_eV": -4.3, "upper_mark_eV": -0.9}, "Bi 6s": {"electrons_per_atom": 1.7, "centre_eV": -11.35, "lower_mark_eV": -12.0, "upper_mark_eV": -5.2}, "Bi 6p": {"electrons_per_atom": 3.1, "centre_eV": -3.49, "lower_mark_eV": -5.3, "upper_mark_eV": -0.6}}, "states_at_the_fermi_level_per_eV_per_atom": 0.35, "mean_states_per_eV_per_atom_in_ranges_from_the_fermi_level": {"−1.5 to 0 eV": 1.17, "−0.3 to 0 eV": 0.57, "0 to 0.3 eV": 0.25, "0 to 1.5 eV": 0.28}, "shares_at_the_fermi_level_percent": {"Pd 4d": 62, "Bi 6p": 15, "Bi 6s": 2, "the rest": 21}, "states_at_the_fermi_level_per_eV_per_atom_of_its_element": {"Pd 4d": 0.31, "Bi 6s": 0.04, "Bi 6p": 0.37}}, "structure": {"cell": {"a": 3.98, "c": 7.706}, "sites": [["Mg", "1a", 0, 0, 0], ["Pd", "1c", 0.5, 0.5, 0], ["Pd", "4i", 0, 0.5, 0.2517], ["Bi", "1d", 0.5, 0.5, 0.5]], "relaxed_in": "r²SCAN", "starting_structure": "a calculated one, made by putting other elements into a structure from the Materials Project or the Crystallography Open Database and relaxing it with the learned potential PET-OMat"}, "ground_state": {"method": "r²SCAN", "program": "our DFT code", "energy_above_hull_meV_per_atom": 10, "magnetic_order": "none"}, "notes_on_the_results": {"notes": ["Within 1.5 eV of the Fermi level the density of states, per eV and atom and averaged over about 0.1 eV, is highest (2.40) at the lower end of that range. Within 1.5 eV of the Fermi level it is lowest (0.21) at +0.35 eV."]}, "run_times": {"this_property": ["Our DFT code, r²SCAN single point with density of states (7 atoms, 405 k-points, 2,601-point k-mesh for the density of states): 37 s on 4 vCPUs (AMD EPYC)."]}}